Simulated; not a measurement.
{"formula": "LaNiIrGe2", "space_group": "I-4m2", "property": "Mössbauer parameters", "of": {"nucleus": "193Ir"}, "method": {"name": "r²SCAN", "program": "dft", "known_error": "These runs use the DFT code's usual PAW data, as the ground state did."}, "notes": ["The hyperfine field rests on the calculated magnetic order, leaves out its orbital and dipolar parts, which can be as large, and isn't given as a value. It has hardly been tested at this nucleus, and may be several times off.", "Spin–orbit coupling is left out, which can move the gradients at and beside Ir. In our tests it moved some heavy elements' by next to nothing, and Bi's in Bi₂Se₃ by over half.", "The gradients are those of the magnetic state, whose order, uneven filling of the orbitals or slight distortion can give a site a gradient or an asymmetry that the structure's symmetry forbids.", "The remaining notes are on the crystal's structure and ground state.", "r²SCAN can give a metal moments that are too large, or that the real one lacks, and can choose the wrong order."], "caution": "The crystal's structure or ground state is in some doubt; see the notes after the results.", "values": {"sites": {"Ir": {"isomer_shift_mm_per_s": -0.07, "quadrupole_splitting_mm_per_s": -2.11, "Vzz_1e21_V_per_m2": -13.7, "asymmetry": 0, "Vzz_axis": "along c", "contact_hyperfine_field_T": null}}}, "structure": {"cell": {"a": 4.155, "c": 10.544}, "sites": [["La", "2a", 0, 0, 0], ["Ni", "2c", 0, 0.5, 0.25], ["Ir", "2d", 0, 0.5, 0.75], ["Ge", "4e", 0, 0, 0.3714]], "relaxed_in": "r²SCAN", "starting_structure": "a calculated one from the Alexandria database"}, "ground_state": {"method": "r²SCAN", "program": "dft", "energy_above_hull_meV_per_atom": 83, "magnetic_order": "ferromagnetic"}, "notes_on_the_results": {"notes": ["The parameters are for atoms at rest. Velocities are for the γ ray of 73 keV. The splitting has the sign of eQVzz, for the ground level's tabulated quadrupole moment Q of +751 mb (Stone, IAEA, INDC(NDS)-0833, 2021).", "At Ir the calculation gives a contact hyperfine field of +42.0 T, counted as positive along the crystal's net spin moment.", "By Löwdin's projections in the DFT code, Ir's d orbitals hold 8.09 electrons, and dxy + dx²−y² − (dxz + dyz)/2 − dz² is −0.11, with z along the axis of Vzz. These counts move charge from anions to cations, so they compare only between sites with like neighbours, and to about 0.03 electron. A positive imbalance makes Vzz more positive, but uneven p orbitals, which aren't counted, often outweigh it.", "The isomer shift is against Ir metal, from the density at the nucleus by a straight line that is fitted to the measured shifts of 7 sites. So few sites make the known error itself unsure, and five of them are complex ions, which we calculated in salts of our own choice.", "The remaining notes are on the crystal's structure and ground state.", "The crystal lies 83 meV per atom above another structure of this formula, one built by analogy with a form of CeNiIrGe₂, in space group P4/nmm."]}, "run_times": {"this_property": ["r²SCAN single point with electric field gradients (5 atoms, 4,608 k-points, spin-polarised): 6.6 min on 4 vCPUs (Intel Xeon).", "r²SCAN single point with electric field gradients on a coarser k-mesh as a check (5 atoms, 2,025 k-points, spin-polarised): 4.3 min on 4 vCPUs (Intel Xeon).", "r²SCAN single point (5 atoms, 972 k-points, spin-polarised): 1.8 min on 4 vCPUs (Intel Xeon).", "Together these used 51 vCPU-minutes."]}}